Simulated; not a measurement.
{"formula": "CaIrZnIn", "space_group": "Cmc2_1", "property": "plasma frequency and Fermi velocity", "method": {"name": "r²SCAN", "program": "The DFT code and BoltzTraP2 26.3.1", "known_error": "In our tests on 28 metals, its plasma frequencies missed the measured ones by 13% in the median and were mostly too high, most of all in the magnets Fe and FeSn, at 1.7 and 2.6 times the measured."}, "notes": ["BoltzTraP2 interpolated the bands from 1463 irreducible k-points. The sums over the Fermi surface are at 300 K, without spin–orbit coupling. The plasma frequency is Drude's, unscreened. All electrons are taken to have one mean free path λ, which isn't calculated. Correlations that make electrons heavier are left out."], "structure": {"cell": {"a": 4.223, "b": 10.37, "c": 7.529}, "sites": [["Ca", "4a", 0, 0.0684, 0], ["Ir", "4a", 0, 0.2151, 0.4855], ["Zn", "4a", 0, 0.3402, 0.7922], ["In", "4a", 0, 0.3599, 0.1854]], "relaxed_in": "r²SCAN", "starting_structure": "a calculated one from the Open Quantum Materials Database"}, "values": {"plasma_frequency_eV": 4.21, "rms_fermi_velocity_1e5_m_per_s": 5.08, "resistivity_times_mean_free_path_1e-16_ohm_m2": 16.0, "lowest_plasma_frequency_eV": 2.07, "highest_plasma_frequency_eV": 5.03, "resistivity_times_mean_free_path_along_best_axis_1e-16_ohm_m2": 10.8, "resistivity_times_mean_free_path_along_worst_axis_1e-16_ohm_m2": 50.1}, "ground_state": {"method": "r²SCAN", "program": "dft", "energy_above_hull_meV_per_atom": 64, "magnetic_order": "none"}, "notes_on_the_results": {"notes": ["The plasma frequency is 5.03 eV along c, 4.85 along a and 2.07 along b, with a root mean square of 4.21. On their own k-mesh, these sums have 0.54 states per eV and atom at the Fermi level.", "The resistivity times λ is 10.8 × 10⁻¹⁶ Ω m² along a, 13.3 along c and 50.1 along b, with a harmonic mean of 16.0."]}, "run_times": {"this_property": ["r²SCAN single point with band energies (8 atoms, 288 k-points, bands at 90 k-points): 30 s on 4 vCPUs (AMD EPYC).", "r²SCAN single point with band energies, 6 runs (8 atoms, 288 k-points): from 15 s (bands at 228 k-points) to 36 s (bands at 1,463 k-points) on 16 vCPUs (AMD EPYC), summing to 2.2 min.", "BoltzTraP2, band interpolation and Boltzmann transport, 4 runs (8 atoms, 5 bands): from 5 s (90 irreducible k-points) to 12 s (1,463 irreducible k-points) on 4 vCPUs (Intel Xeon), summing to 29 s.", "Together these used 40 vCPU-minutes."]}}